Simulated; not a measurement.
{"formula": "MnGeO3", "space_group": "Pmma", "property": "magnetocrystalline anisotropy and orbital moments", "method": {"name": "r²SCAN with spin–orbit coupling, by second variation with a local stand-in for r²SCAN's exchange–correlation kernel in the spins' response", "program": "dft", "known_error": "On insulators with first-row d³ or high-spin d⁵ ions in our tests, it missed the measured anisotropy by up to 0.35 meV per magnetic atom."}, "notes": ["These values belong to the calculated collinear order, which may well not be the real one, and another order would have others.", "Spin–orbit coupling is added to the collinear state by second variation. In r²SCAN the spin moments within atomic spheres are Mn ±3.99 μB. This calculation leaves out the U, so its moments and gap differ from the ground state's. Without spin–orbit coupling, and on a rough k-mesh, the gap is about 1.2 eV.", "Orbital moments are means over a site's atoms, within atomic spheres, in second variation, and positive where parallel to the atom's spin.", "The finest k-mesh has 384 points, with 119 empty bands and a smearing of 0.05 eV.", "The remaining notes are on the crystal's structure and ground state.", "In our tests on oxides of divalent Mn or Ni, the gap in r²SCAN with a U was mostly too narrow, by up to 1.8 eV.", "r²SCAN+U can choose the wrong magnetic order, or give one to a crystal that really has none."], "caution": "Some of these results are doubtful; see the notes after them.", "structure": {"cell": {"a": 7.107, "b": 2.885, "c": 5.019}, "sites": [["Mn", "2e", 0.25, 0, 0.4505], ["Ge", "2b", 0, 0.5, 0], ["O", "2f", 0.25, 0.5, 0.151], ["O", "4i", 0.0525, 0, 0.7635]], "relaxed_in": "r²SCAN+U (U = 1.7 eV on Mn)", "starting_structure": "a calculated one from the Materials Cloud three-dimensional crystals database, as copied in the data set Massive Atomic Diversity"}, "values": {"anisotropy_constant_MJ_per_m3": 0.21, "anisotropy_energy_meV_per_magnetic_atom": 0.066, "easy_axis": "a", "hard_axis": "b", "direction_is_clear_of_the_known_error": false, "orbital_moments_μB": {"spins along a": {"Mn": -0.003}, "spins along c": {"Mn": -0.002}}}, "measured": ["Measured on MnGeO3 (orthopyroxene (enstatite type), Pbca): magnetic anisotropy constant 0.0043 MJ/m³ (K1 within the (100) plane, antiferromagnetic state)."], "ground_state": {"method": "r²SCAN+U", "program": "dft", "energy_above_hull_meV_per_atom": 67, "magnetic_order": "antiferromagnetic"}, "notes_on_the_results": {"notes": ["In the calculated order, spins are opposed in all of the Mn–Mn pairs at 2.89 Å and in all at 3.59 Å. The real crystal's pattern can be another.", "The easiest direction comes out as a. Spins along c cost 0.066 meV per magnetic atom more, and along b, the hardest, 0.240. The barrier between the first two is K = 0.206 MJ/m³. In our tests on insulators semilocal functionals have missed by as much as this K, so which direction is easiest is in some doubt.", "In meV per magnetic atom, the energy along c less that along a is made of +0.094 from spin–orbit coupling in second variation and −0.028 from the dipolar fields of every atom's moment, an anion's too (without a sample's shape). Half the change in each element's spin–orbit energy is Mn +0.083, Ge +0.004, O +0.008. That splits what two elements cause together equally between them, and would add up to the first part if second order were exact.", "The anisotropy is for 0 K, and includes the dipolar energy. We haven't tested the orbital moments against measurements. The anisotropy belongs to the distorted crystal, and can be quite different in space group Cmcm, with which the relaxation began.", "The remaining notes are on the crystal's structure and ground state.", "The crystal's relaxation began in space group Cmcm with 10 atoms in the primitive cell, and didn't keep that symmetry.", "The crystal lies 67 meV per atom above another structure of this formula, one from the Materials Project in space group C2/c.", "Against the structure on which the magnetic orders were first compared, the lowest one's relaxation strains the crystal by up to 16.2% and shifts atoms by up to 0.65 Å."]}, "run_times": {"this_property": ["r²SCAN single point with force-theorem magnetic anisotropy, 2 runs (20 atoms, 48 k-points, spin-polarised): 32 s and 87 s (384-point k-mesh for the non-self-consistent bands) on 16 vCPUs (AMD EPYC).", "pymatgen, Ewald sums of magnetic dipoles: 1 s on 4 vCPUs (AMD EPYC).", "Together these used 32 vCPU-minutes."]}}